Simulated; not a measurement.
{"formula": "Sc2VTe4", "space_group": "Cm", "property": "dielectric response", "method": {"name": "r²SCAN+rVV10 finite displacements for the vibrations and the Born charges, by forces and Berry phases, and PBEsol+U (U = 2.4 eV on V) perturbation theory for the electronic permittivity, at 0 K, in its magnetic order and averaged over that order's domains", "program": "dft", "known_error": "In our tests on magnetic insulators, nearly all with a U, PBEsol's electronic permittivity on its own structures was typically 17% above the measured one (17 crystals, whose mean errors ran from 5 to 40%), and in CrN, where it stood in as it does here, both permittivities were about 35% above those of one measured film."}, "notes": ["The values leave out spin–orbit coupling.", "The remaining notes are on the crystal's structure and ground state.", "Without a U, the gap in r²SCAN+rVV10 of a compound with moments on an open d shell can be several times too narrow.", "With spin–orbit coupling a gap in r²SCAN+rVV10 is usually too narrow, so it needn't be nearer the real one than the gap without.", "r²SCAN+rVV10 can choose the wrong magnetic order, or give one to a crystal that really has none."], "caution": "Some of these results are doubtful; see the notes after them.", "values": {"static_permittivity": null, "electronic_permittivity": null, "ionic_permittivity": null, "refractive_index": null, "principal_refractive_indices": null, "birefringence": null, "reflectance_below_the_gap": null, "electronic_polarisability_Å3_per_formula_unit": null, "static_permittivity_tensor": null, "electronic_permittivity_tensor": null, "born_charges_e": null, "infrared_active_frequencies_cm-1": null, "permittivity_that_each_adds": null, "other_optical_frequencies_cm-1": null, "highest_polar_longitudinal_frequency_cm-1": null}, "structure": {"cell": {"a": 14.959, "b": 4.059, "c": 7.108, "beta": 117.18}, "sites": [["Sc", "2a", 0, 0, 0], ["Sc", "2a", 0.2602, 0, 0.2872], ["V", "2a", 0.5125, 0, 0.5727], ["Te", "2a", 0.139, 0, 0.8323], ["Te", "2a", 0.3717, 0, 0.7386], ["Te", "2a", 0.6246, 0, 0.3267], ["Te", "2a", 0.8949, 0, 0.2702]], "relaxed_in": "r²SCAN+rVV10", "starting_structure": "a calculated one, made by putting other elements into a structure from the Materials Project or the Crystallography Open Database and relaxing it with the learned potential PET-OMat"}, "ground_state": {"method": "r²SCAN+rVV10", "program": "dft", "energy_above_hull_meV_per_atom": 11, "magnetic_order": "antiferromagnetic"}, "notes_on_the_results": {"notes": ["Perturbation theory here doesn't take r²SCAN with spin, so the electronic permittivity is PBEsol+U's, on the same structure. HSE06 gave no electronic permittivity. The response to a field didn't converge with the k-points of our usual mesh, and no finer one was run. So PBEsol stood in for HSE06, with a U of 2.4 eV on V. In our tests PBEsol+U's value was 8 to 34% above HSE06's in seven magnets, and 81% in one with a narrow gap, so it doesn't compare well with another crystal's in HSE06.", "The numbers that follow are only as calculated, and are too unsure to count as results. In PBEsol+U the least direct gap is only 0.30 eV, just under our limit of 0.3 eV, below which the response to a field may not be converged.", "Electronic permittivity ε∞, with the ions held: 17.12 along b, and from 13.07 to 16.33 in the plane of a and c, with a mean of 15.51. Well below the gap and above the vibrations, the mean gives a refractive index of 3.938, and the birefringence is 0.522.", "Born charges in e, as means over directions, with their range over an element's sites: Sc +3.60 to +4.22, V +0.57, Te −2.54 to −1.64.", "Static permittivity, with the ions free and the cell held: 25.1 along b, and from 16.2 to 24.7 in the plane of a and c, with a mean of 22.0. Of the 6.49 that the ions add to the mean permittivity, 1.78 comes from the vibration at 204 cm⁻¹ (kinetic energy 59% Sc, 28% Te and 13% V), 1.15 from that at 167 cm⁻¹ (74% Sc and 19% Te) and 0.83 from that at 230 cm⁻¹ (79% Sc and 21% Te). The lowest vibration that adds 0.1 or more is at 99 cm⁻¹ (82% Te and 13% Sc), and adds 0.20. The polar vibrations' mean frequency, weighted by what each adds and taken over inverse squares, is 172 cm⁻¹. That leaves out those under 77 cm⁻¹, which together add only 0.08.", "Optical vibrations at Γ, without the longitudinal shift, run from 69 to 274 cm⁻¹, and number 18. The lowest optical vibration's kinetic energy is 81% Te and 13% Sc, and the highest one's 88% Sc. With the field that a long polar wave brings, the highest frequency in any direction is 274 cm⁻¹.", "A comparison in PBEsol, with a U of 2.4 eV on V, without dispersion forces, on the crystal relaxed again, gave no result. In PBEsol+U the least direct gap is only 0.24 eV, under our limit of 0.3 eV, below which the response to a field may not be converged. That relaxation, and any run in PBEsol with phonons or Berry phases, count in this record's times, but not in its values."]}, "run_times": {"this_property": ["r²SCAN+rVV10 finite-difference Γ-point phonons with their ground state (14 atoms, 120 k-points, spin-polarised): 20 min on 16 vCPUs (AMD EPYC).", "r²SCAN+rVV10 single point with Berry-phase polarisation, 43 runs (14 atoms, 150 k-points, spin-polarised): 37 to 94 s each on 16 vCPUs, summing to 47 min.", "HSE06 single point (14 atoms, 3×3×3 k-mesh, spin-polarised): 66 s on 16 vCPUs (AMD EPYC).", "HSE06 DFPT permittivity and Born charges with their ground state (14 atoms, 3×3×3 k-mesh, spin-polarised): 64 min on 32 vCPUs (AMD EPYC).", "PBEsol+U single point, 6 runs (14 atoms, spin-polarised): from 13 s (18 k-points, light settings) to 39 s (36 k-points) on 4 vCPUs (AMD EPYC), summing to 2.1 min.", "PBEsol+U single point, 3 runs (14 atoms, spin-polarised): from 26 s to 35 s (both of those: 120 k-points) on 16 vCPUs (AMD EPYC), summing to 95 s.", "PBEsol+U search for the lowest filling of the orbitals, 3 runs (14 atoms, 8 k-points, spin-polarised, light settings): 8 to 16 s each on 4 vCPUs (AMD EPYC), summing to 33 s.", "PBEsol+U single point with band energies, 4 runs (14 atoms, 120 k-points, spin-polarised): from 43 s (bands at 59 k-points) to 70 s (bands at 203 k-points) on 16 vCPUs (AMD EPYC), summing to 3.5 min.", "PBEsol+U DFPT permittivity and Born charges with their ground state (14 atoms, 120 k-points, further k-points of its own for the field's response, spin-polarised): 23 min on 16 vCPUs (AMD EPYC).", "PBEsol+U relaxation (14 atoms, 48 k-points, spin-polarised, 5 steps): 33 s on 16 vCPUs (AMD EPYC).", "Together these used 60 vCPU-hours."]}}